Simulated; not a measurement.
{"formula": "KRhZnH6", "space_group": "P312", "property": "orbital make-up of the electronic states", "method": {"name": "r²SCAN, with Löwdin's projections of the states", "program": "our DFT code", "known_error": "In our tests on 61 crystals, our DFT code and VASP agreed within 0.05 eV on a centre and 1 point on a share nine times in ten, but another choice of orbitals often changes a share by 10 to 60% of itself, and typically moves a centre by 0.1 eV, or by 0.3 for an early metal's d and 0.7 for a metal's p."}, "notes": ["Our DFT code projects the states on free atoms' orbitals, made orthogonal by Löwdin's method, and our own script averages over energy, so counts and shares are approximate.", "A shell's centre is the mean energy of the middle 80% of its filled states, over all its element's atoms, and its marks are the means around their 10% and 90% points. Its count includes its share of the bonds, so a formally empty shell has one too.", "In our tests against measurement (in arXiv:1505.05245 and arXiv:2007.11150), r²SCAN put the d states of Zn and Cd 1.6 to 3.2 eV too high.", "Energies are from the valence-band top, and states are counted down to −12 eV, or −17 for K 3p and Zn 3d. A shell may have gaps between its marks, so its centre is a mean and needn't be a level. Weight in a distant band can pull a mark far out, and the centre too.", "The shares of the highest filled and the lowest empty state are means over any states that are degenerate with them. Those within 0.3 eV can differ, since a flatter band nearby can outweigh that state.", "The rest of the states lies in shells that aren't named, such as most elements' outer s, or in no orbital, as between the atoms. Most metals' empty p shells aren't projected on, so their neighbours' counts and shares take in part of that weight.", "The remaining notes are on the crystal's structure and ground state.", "The gap in r²SCAN is typically 20 to 30% too narrow, by our tests."], "values": {"filled_shells": {"K 3p": {"electrons_per_atom": 6.0, "centre_eV": -13.25, "lower_mark_eV": -13.3, "upper_mark_eV": -13.2}, "Rh 4d": {"electrons_per_atom": 8.3, "centre_eV": -1.95, "lower_mark_eV": -5.0, "upper_mark_eV": -0.7}, "Zn 3d": {"electrons_per_atom": 10.0, "centre_eV": -5.94, "lower_mark_eV": -6.4, "upper_mark_eV": -4.8}, "H 1s": {"electrons_per_atom": 1.3, "centre_eV": -3.27, "lower_mark_eV": -6.4, "upper_mark_eV": -0.8}}, "shares_within_0.3_eV_of_the_valence_band_top_percent": {"H 1s": 71, "Rh 4d": 21, "Zn 3d": 4, "the rest": 3}, "shares_within_0.3_eV_of_the_conduction_band_bottom_percent": {"H 1s": 34, "Rh 4d": 30, "the rest": 36}, "shares_of_the_highest_filled_state_percent": {"H 1s": 80, "Rh 4d": 12, "Zn 3d": 5, "the rest": 3}, "shares_of_the_lowest_empty_state_percent": {"H 1s": 35, "Rh 4d": 30, "the rest": 34}}, "structure": {"cell": {"a": 4.61, "c": 5.749}, "sites": [["K", "1a", 0, 0, 0], ["Rh", "1d", "1/3", "2/3", 0.5], ["Zn", "1f", "2/3", "1/3", 0.5], ["H", "6l", 0.0397, 0.3839, 0.3293]], "relaxed_in": "r²SCAN", "starting_structure": "a calculated one from the Alexandria database"}, "ground_state": {"method": "r²SCAN", "program": "our DFT code", "energy_above_hull_meV_per_atom": 12, "magnetic_order": "none"}, "notes_on_the_results": {"notes": ["The highest energy at which K 3p holds most of the states is −13.19 eV, and the next band begins 5.55 eV above that."]}, "run_times": {"this_property": ["Our DFT code, r²SCAN single point with density of states (9 atoms, 245 k-points, 1,960-point k-mesh for the density of states): 8 s on 16 vCPUs (Intel Xeon)."]}}